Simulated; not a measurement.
{"formula": "K3Ac3SnS8", "space_group": "R-3m", "property": "orbital make-up of the electronic states", "method": {"name": "r²SCAN+rVV10, with Löwdin's projections of the states", "program": "our DFT code", "known_error": "In our tests on 61 crystals, our DFT code and VASP agreed within 0.05 eV on a centre and 1 point on a share nine times in ten, but another choice of orbitals often changes a share by 10 to 60% of itself, and typically moves a centre by 0.1 eV, or by 0.3 for an early metal's d and 0.7 for a metal's p."}, "notes": ["Our DFT code projects the states on free atoms' orbitals, made orthogonal by Löwdin's method, and our own script averages over energy, so counts and shares are approximate.", "A shell's centre is the mean energy of the middle 80% of its filled states, over all its element's atoms, and its marks are the means around their 10% and 90% points. Its count includes its share of the bonds, so a formally empty shell has one too.", "Energies are from the valence-band top, and states are counted down to −12 eV, or −17 for K 3p, Ac 6d, Sn 5s, Sn 5p and S 3p. A shell may have gaps between its marks, so its centre is a mean and needn't be a level. Weight in a distant band can pull a mark far out, and the centre too.", "The shares of the highest filled and the lowest empty state are means over any states that are degenerate with them. Those within 0.3 eV can differ, since a flatter band nearby can outweigh that state.", "The rest of the states lies in shells that aren't named, such as most elements' outer s, or in no orbital, as between the atoms. Most metals' empty p shells aren't projected on, so their neighbours' counts and shares take in part of that weight.", "The d shell of Ac is wide enough to take in part of the neighbours' states, so its weight in the filled states can be too high.", "The f shell of Ac is empty in the free atom, so its count is mixed in from other states, and its weight in the filled states depends much on the projection.", "These states are calculated without spin–orbit coupling, which would split Sn 5p.", "The remaining notes are on the crystal's structure and ground state.", "The gap in r²SCAN+rVV10 is typically 20 to 30% too narrow, by our tests."], "values": {"filled_shells": {"K 3p": {"electrons_per_atom": 6.0, "centre_eV": -12.3, "lower_mark_eV": -12.4, "upper_mark_eV": -12.1}, "Ac 6d": {"electrons_per_atom": 1.7, "centre_eV": null, "lower_mark_eV": null, "upper_mark_eV": -0.6}, "Ac 5f": {"electrons_per_atom": 0.5, "centre_eV": -1.93, "lower_mark_eV": -10.3, "upper_mark_eV": -0.1}, "Sn 5s": {"electrons_per_atom": 1.2, "centre_eV": -6.64, "lower_mark_eV": -11.5, "upper_mark_eV": -5.5}, "Sn 5p": {"electrons_per_atom": 1.9, "centre_eV": null, "lower_mark_eV": null, "upper_mark_eV": -2.2}, "S 3p": {"electrons_per_atom": 4.8, "centre_eV": -0.97, "lower_mark_eV": -2.7, "upper_mark_eV": -0.2}}, "shares_within_0.3_eV_of_the_valence_band_top_percent": {"S 3p": 91, "Ac 5f": 4, "Ac 6d": 2, "the rest": 3}, "shares_within_0.3_eV_of_the_conduction_band_bottom_percent": {"Ac 6d": 39, "Sn 5s": 28, "S 3p": 22, "Ac 5f": 1, "the rest": 10}, "shares_of_the_highest_filled_state_percent": {"S 3p": 90, "Ac 5f": 6, "Ac 6d": 1, "the rest": 3}, "shares_of_the_lowest_empty_state_percent": {"Ac 6d": 41, "Sn 5s": 27, "S 3p": 19, "the rest": 13}}, "structure": {"cell": {"a": 8.555, "c": 22.156}, "sites": [["K", "9d", 0.5, 0, 0.5], ["Ac", "9e", 0.5, 0, 0], ["Sn", "3a", 0, 0, 0], ["S", "6c", 0, 0, 0.2603], ["S", "18h", 0.1472, 0.8528, 0.0669]], "relaxed_in": "r²SCAN+rVV10", "starting_structure": "a calculated one from the Alexandria database"}, "ground_state": {"method": "r²SCAN+rVV10", "program": "our DFT code", "energy_above_hull_meV_per_atom": 92, "magnetic_order": "none"}, "notes_on_the_results": {"notes": ["Part of Ac 6d lies far down, among the s bands, which pull its lower mark down to −11.2 eV, and can pull its centre too, which comes out at −3.08 eV, so neither is given as a value.", "Part of Sn 5p lies far down, among the s bands, which pull its lower mark down to −11.3 eV, and can pull its centre too, which comes out at −4.57 eV, so neither is given as a value.", "The highest energy at which K 3p holds most of the states is −12.21 eV, and the next band begins 0.30 eV above that."]}, "run_times": {"this_property": ["Our DFT code, r²SCAN+rVV10 single point with density of states (15 atoms, 4×4×4 k-mesh, 8×8×8 k-mesh for the density of states): 23 s on 16 vCPUs (AMD EPYC)."]}}